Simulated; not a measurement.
{"material": "amorphous As₁₇Se₈₃", "nominal_atomic_percent": {"As": 17.0, "Se": 83.0}, "how_its_cells_were_made": "A learned potential (a NEP) cooled 6 melts of about 100 atoms (starting temperature 1200 K) at 0.7 K/ps, under 0.3 GPa, and another, PET-MAD, annealed them. VASP, in r²SCAN+rVV10 without spin, then relaxed each glass's atoms and volume at 0 K. The melts were cooled under a load, which was chosen to bring six trial glasses near their measured densities. So fast a quench leaves more disorder than a real glass has, and the composition may really crystallise or unmix.", "cell": "Number 2 of 5. One cell's values scatter about the glass's.", "atoms_in_the_cell": {"As": 16, "Se": 81}, "structure": {"method": "A learned potential's quench, last relaxed in r²SCAN+rVV10 by our DFT code.", "cubic_cell_side_angstrom": 14.401, "positions_angstrom": {"As": [[8.67, 9.05, 0.15], [10.59, 3.71, 10.51], [3.49, 4.55, 7.55], [8.76, 14.23, 14.17], [12.69, 6.0, 0.42], [1.34, 8.11, 3.26], [11.08, 0.16, 10.94], [8.52, 13.46, 4.86], [5.33, 5.06, 4.66], [5.79, 6.95, 1.36], [10.23, 4.32, 2.63], [2.97, 10.99, 11.93], [3.84, 11.47, 8.55], [13.83, 1.33, 4.91], [4.87, 3.76, 14.11], [8.19, 1.28, 9.79]], "Se": [[8.86, 13.52, 10.58], [7.71, 8.39, 10.8], [2.0, 5.9, 6.22], [2.74, 0.9, 0.9], [9.36, 1.49, 7.62], [9.26, 8.78, 9.07], [3.2, 5.35, 9.79], [6.35, 6.67, 9.94], [1.0, 4.44, 9.81], [0.78, 12.09, 14.35], [7.25, 1.57, 13.32], [11.55, 7.83, 5.66], [12.58, 9.86, 6.25], [9.76, 11.4, 4.32], [11.29, 10.67, 1.55], [4.36, 14.11, 3.56], [2.05, 11.5, 1.83], [9.02, 4.5, 8.86], [8.86, 3.31, 13.7], [3.28, 2.89, 12.52], [2.99, 0.58, 5.25], [5.41, 5.91, 6.86], [3.7, 8.8, 11.18], [0.1, 2.53, 2.94], [5.06, 12.06, 4.45], [3.96, 2.72, 1.75], [9.47, 1.06, 1.79], [6.07, 11.85, 14.04], [5.59, 11.95, 10.17], [11.53, 12.91, 0.7], [13.17, 0.37, 7.93], [6.99, 13.21, 1.32], [0.8, 10.35, 12.79], [2.88, 4.67, 4.43], [10.8, 5.9, 11.54], [7.28, 4.62, 10.48], [13.69, 12.47, 7.87], [1.15, 7.96, 0.87], [9.92, 6.75, 2.48], [7.05, 7.44, 13.74], [0.61, 10.41, 3.34], [1.23, 2.11, 10.2], [6.58, 12.76, 6.09], [7.84, 2.44, 4.55], [12.36, 12.57, 11.45], [12.21, 9.37, 14.26], [9.77, 13.67, 6.92], [8.04, 10.94, 13.15], [3.74, 8.41, 3.71], [4.76, 9.11, 1.72], [4.99, 14.15, 10.67], [12.09, 14.25, 4.1], [13.24, 13.68, 2.08], [11.9, 7.68, 3.29], [12.97, 5.79, 12.43], [12.3, 5.56, 7.69], [7.8, 4.59, 0.85], [10.34, 8.89, 12.83], [7.33, 1.88, 2.26], [3.9, 9.08, 8.84], [5.65, 2.72, 5.25], [0.96, 13.84, 4.94], [13.8, 4.54, 3.97], [6.54, 9.07, 6.69], [11.61, 4.09, 4.62], [0.57, 8.1, 8.67], [1.95, 11.84, 9.94], [12.11, 11.52, 9.38], [11.76, 3.84, 0.85], [1.01, 1.1, 8.1], [0.43, 9.36, 6.57], [7.77, 8.3, 4.84], [12.5, 3.64, 9.04], [12.82, 7.41, 9.1], [0.7, 5.66, 0.59], [5.98, 0.91, 8.9], [3.98, 5.97, 0.09], [1.45, 2.17, 13.83], [8.11, 10.4, 7.82], [7.97, 10.15, 3.43], [11.08, 1.08, 13.1]]}}, "density": {"method": "The volume that VASP's r²SCAN+rVV10 gave after the learned potential's quench.", "known_error": "It was about 4% under the measured density in 32 chalcogenide glasses and films.", "g_per_cm3": 4.22}, "thermal_conductivity": {"method": "Calculated by the harmonic theory of Allen and Feldman, in r²SCAN+rVV10 without spin, by our plane-wave PAW DFT code. That relaxed the cell's atoms again at its volume, to 0.003 eV/Å, and found its force constants by perturbation theory, at 300 eV and Γ. They were interpolated to 4×4×4 wavevectors, with the long-ranged forces of the Born charges. A mode's diffusivity sums its couplings to the others by the heat flux, and we gave that sum's delta function a Gaussian's standard deviation of 0.37 meV, which is four spacings of the lower half of the modes. The modes have Bose–Einstein statistics, and the structure is frozen at every temperature. Anharmonicity, the long free paths of sound waves, any electrons' heat and a film's interfaces are left out.", "known_error": "It usually reads low, and it failed its check on changes. For about 35 chalcogenide glasses and films at room temperature, it gave a median of about 0.75 of the measured value, and 0.6 to 1.15 for eight in ten. Most bulk selenides read about 0.7, as did Ge₂Sb₂Te₅, the best-measured film, while one laboratory's films and two Te-rich glasses mostly read high. It followed the changes among bulk Ge–Ga–Se glasses, but among like tellurides it did worse than assuming none. Other temperatures are unchecked, and many such glasses soften or crystallise below 600 K.", "at_300_k_w_per_m_k": 0.136, "along_x_y_and_z_at_300_k_w_per_m_k": [0.136, 0.145, 0.129], "by_temperature_w_per_m_k": {"100 K": 0.126, "150 K": 0.132, "200 K": 0.134, "250 K": 0.136, "300 K": 0.136, "400 K": 0.137, "500 K": 0.138, "600 K": 0.138}}, "dielectric_response": {"method": "Perturbation theory in r²SCAN+rVV10 by our DFT code, on one shifted k-point, with the ions' part from the harmonic modes at Γ. One soft mode can dominate that part in a cell.", "known_error": "These weren't checked against measurements, and defect levels in a quenched cell's gap can inflate them. In 99 chalcogenide cells the electronic constant was a median 6% above that of a method in VASP, and the static one 9%. In this cell, the program warned that the k-points may be too few for this response.", "electronic_dielectric_constant": 8.08, "static_dielectric_constant": 12.1, "mean_born_charges_e": {"As": 1.58, "Se": -0.31}}, "notes_on_the_results": {"remarks": ["One melt gave no relaxation. The relaxation stalled."]}, "run_times": ["r²SCAN+rVV10 relaxation, perturbation theory with a field and Allen–Feldman sums in our DFT code (97 atoms): 1,193 s on 16 vCPUs (AMD EPYC)."]}